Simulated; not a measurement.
{"formula": "Ag2SeO4", "space_group": "I-42m", "property": "relaxed structure and formation energy", "method": {"name": "r²SCAN", "program": "dft", "known_error": "On oxides and halides in our tests, it missed measured formation enthalpies by 0.07 eV per atom and volumes by 1% on average. Its competing phases and elements may have used one too. Put on one zero, their energies agreed within 0.13 meV per atom in nine of ten, but about one magnetic run in fifty ended in another state."}, "notes": ["A learned potential took the relaxation's first steps, and DFT finished it. No distortion of lower symmetry was looked for, except any that an order of spins or orbitals brings, so the crystal may be unstable against one.", "The hull is built from a list of measured and predicted phases of these elements, in the same method. Most of those were relaxed by a learned potential and then loosely by DFT, which in a few left the potential's cell as it was.", "In our tests the cohesive energies of 22 transition metals missed by 0.4 eV per atom on average, and a compound carries its elements' errors in proportion.", "The formation energy is relative to fcc Ag, trigonal Se and O₂ molecules.", "r²SCAN puts Cu's and Ag's filled d levels too high, so such a compound's gap is typically 0.8 to 1.5 eV too narrow, and can close."], "caution": "Some of these results are doubtful; see the notes after them.", "structure": {"cell": {"a": 6.122, "c": 5.948}, "sites": [["Ag", "4d", 0, 0.5, 0.25], ["Se", "2a", 0, 0, 0], ["O", "8i", 0.1587, 0.1587, 0.1558]], "relaxed_in": "r²SCAN", "before_relaxation": {"source": "a calculated one from the Alexandria database", "space_group": "I-42m", "cell": {"a": 6.114, "c": 6.586}, "sites": [["Ag", "4d", 0, 0.5, 0.25], ["Se", "2a", 0, 0, 0], ["O", "8i", 0.1622, 0.1622, 0.1431]]}}, "values": {"formation_energy_eV_per_atom": -0.51, "energy_above_hull_meV_per_atom": 29, "cohesive_energy_eV_per_atom": 3.31, "band_gap_eV": 0.51, "gap_is_direct": false, "least_direct_gap_eV": 1.33, "density_g_per_cm3": 5.34, "volume_Å3_per_atom": 15.93, "magnetic_order": "none", "dimensions_of_bonding": 3, "is_polar": false, "nearest_neighbours_Å": {"Se–O": 1.66, "Ag–O": 2.37}, "neighbours": {"Ag": "4 O at 2.37 Å and 2 Ag at 2.97 Å [AgO₄, with angles of 93 and 153°]", "Se": "4 O at 1.66 Å [SeO₄ tetrahedron]", "O": "1 Se at 1.66 Å and 2 Ag at 2.37 Å"}, "lowest_mixture_of_other_formulas": [{"formula": "Ag2SeO3", "space_group": "P2_1/c", "share_of_atoms": 0.857, "formation_energy_eV_per_atom": -0.561, "structure_is_from": "the Materials Project"}, {"formula": "O2", "space_group": "C2/m", "share_of_atoms": 0.143, "formation_energy_eV_per_atom": -0.028, "structure_is_from": "the Materials Project"}], "energy_above_that_mixture_meV_per_atom": -26}, "measured": ["Measured on Ag2SeO4 (Fddd): formation enthalpy -396.22 kJ/mol (298 K).", "Measured on Ag2SeO4 (Fddd): formation enthalpy -420.5 kJ/mol, or -0.6226 eV/atom (compiled standard enthalpy of formation).", "Measured on Ag2SeO4 (Fddd): formation enthalpy -422.51 kJ/mol (powder, 298 K, solution calorimetry).", "Measured on Ag2SeO4 (Fddd): volume 14.60 Å³/atom (diffraction)."], "notes_on_the_results": {"notes": ["With a gap as narrow as this crystal's, r²SCAN can put the wrong valley lowest, as it does in Ge.", "Through its 4 O, Ag shares corners with 4 Ag (Ag–O–Ag 132°) and 4 Se. Through its 4 O, Se shares corners with 8 Ag.", "The crystal lies 29 meV per atom above another structure of this formula, a measured one (COD 7209359) in space group Fddd. That structure has a formation energy of −0.540 eV per atom and 14.8 Å³ per atom, and is listed with 14 atoms in its primitive cell. On its own mesh of k-points, that structure's gap is 0.9 eV in r²SCAN (a full calculation, which looks between those k-points, may find it up to 1 eV narrower, or closed).", "No lower state came from starting with parallel or opposed spins.", "The band gap is indirect, from the zone-boundary point k = (1, 0, 0) to Γ. The least direct gap lies at a point near k = (0, 0, 0.06). Here k is in the reciprocal axes of the conventional cell."]}, "run_times": {"relaxation_and_ground_state": ["The learned potential PET-MAD, first guess at the structure, which DFT may not use (7 atoms): 12 s on 4 vCPUs (AMD EPYC).", "r²SCAN single point, 5 runs (7 atoms): from 6 s (5×5×5 k-mesh, light settings) to 11 s (7×7×7 k-mesh) on 4 vCPUs (AMD EPYC), summing to 50 s.", "r²SCAN relaxation (7 atoms, 192 k-points, 6 steps): 15 s on 4 vCPUs (AMD EPYC).", "r²SCAN single point with band energies, 3 runs (7 atoms, 192 k-points): from 9 s (bands at 12 k-points) to 19 s (bands at 107 k-points) on 4 vCPUs (AMD EPYC), summing to 40 s.", "Together these used 7.8 vCPU-minutes."]}}